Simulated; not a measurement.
{"formula": "CuAl3As2Se2", "space_group": "P-4m2", "property": "point defect", "of": {"defect": "Se vacancy"}, "method": {"name": "DD-RSH-CAM supercell at one k-point, with the atoms held where r²SCAN left them after a search in PBEsol, and corrected for its size", "program": "VASP 6.6.1, with our DFT code for the band gap and the permittivities, and pydefect 0.10.1 for the correction", "known_error": "Seven anion vacancies' levels were 0.2 eV from measured ones on average."}, "notes": ["Charges from +2 to −2 were calculated, in a supercell of 64 atoms whose images lie 11.2 Å apart. There, at one mean-value k-point, away from Γ, VASP relaxed 14 defect structures with PBEsol, and then, with r²SCAN, the best at each charge that the defect held. A relaxation stops, often at its first step in the second functional, once it is predicted to gain under 4 meV more in the first or 8 meV in the second, and that gain is counted. One that runs out of steps may have up to 50 meV left. The size correction (after Kumagai and Oba) uses a static permittivity of 9.4 to 9.7 by axis.", "Only the nearest neighbours are listed, so longer bonds may be left out.", "The remaining notes are on the crystal's structure and ground state.", "r²SCAN puts Cu's and Ag's filled d levels too high, so such a compound's gap is typically 0.6 to 1.1 eV too narrow, and can close."], "structure": {"cell": {"a": 3.972, "c": 11.271}, "sites": [["Cu", "1a", 0, 0, 0], ["Al", "1d", 0, 0, 0.5], ["Al", "2f", 0.5, 0.5, 0.2469], ["As", "2g", 0, 0.5, 0.3728], ["Se", "2g", 0, 0.5, 0.8779]], "relaxed_in": "r²SCAN", "starting_structure": "a calculated one, made by putting other elements into a structure from the Materials Project or the Crystallography Open Database and relaxing it with the learned potential PET-OMat"}, "values": {"host_band_gap_eV": 2.44, "stable_charges": [2, 0, -1, -2], "transition_levels": [{"charges": "+2/0", "above_valence_band_eV": 0.93, "below_conduction_band_eV": 1.51}, {"charges": "0/-1", "above_valence_band_eV": 1.4, "below_conduction_band_eV": 1.04}, {"charges": "-1/-2", "above_valence_band_eV": 1.9, "below_conduction_band_eV": 0.53}]}, "ground_state": {"method": "r²SCAN", "program": "our DFT code", "energy_above_hull_meV_per_atom": 10, "magnetic_order": "none"}, "notes_on_the_results": {"notes": ["VASP then ran DD-RSH-CAM on five of the defect's structures and on the perfect cell, with the atoms held. Those are the states that were stable in r²SCAN or might become so, and the hybrid hasn't tested any other charge. The valence-band top is the perfect cell's highest level, moved by r²SCAN's step from its k-point to the true top, and the gap of 2.4 eV is DD-RSH-CAM's by our DFT code. DD-RSH-CAM's share of exact exchange falls from 100% at short range to 13% at long range, which is the inverse of the crystal's electronic permittivity, and is half way between at 0.4 Å. In our tests DD-RSH-CAM gives Cu₂O its measured gap, but makes those of CuCl, CuBr and CuI 0.5 to 0.8 eV too wide.", "As the Fermi level rises through the gap, the defect's charge goes from +2 to 0, then −1, then −2. (+2/0) lies 0.93 eV above the valence-band top and 1.51 eV below the conduction-band bottom. It takes more than one electron at once (negative U), and there the charge +1 lies 0.45 eV higher. (0/−1) lies 1.40 eV above the valence-band top and 1.04 eV below the conduction-band bottom. (−1/−2) lies 1.90 eV above the valence-band top and 0.53 eV below the conduction-band bottom.", "Counting from the valence-band top, the study from r²SCAN's energies, in HSE06's gap of 2.0 eV, has (+2/0) at 0.49 eV; (0/−1) at 0.59 eV; (−1/−2) at 1.61 eV. That puts (+2/0) 1.54 eV, (0/−1) 1.44 eV and (−1/−2) 0.42 eV below HSE06's conduction-band bottom.", "At a charge of +2, its 2 nearest Cu (at first 2.42 Å away) move about 0.6 Å outwards, and its 2 nearest Al (at first 2.43 Å away) move about 0.6 Å outwards. At a charge of 0, its 2 nearest Cu (at first 2.42 Å away) move about 0.5 Å outwards, and its 2 nearest Al (at first 2.43 Å away) move about 0.4 Å inwards. At a charge of −1, with one unpaired electron and 62% of the atoms' spin on two Al and two Cu, one Cu atom nearby moves 1.3 Å towards the site, and then has 1 Cu at 2.38 Å, 1 Se at 2.56 Å and 2 Al at 2.60 to 2.66 Å, while one other Cu atom moves 1.3 Å towards the site. At a charge of −2, one Cu atom nearby moves 1.6 Å towards the site, and then has 1 Cu at 2.31 Å, 2 Al at 2.50 Å and 1 Se at 2.56 Å, while one other Cu atom moves 1.6 Å towards the site."]}, "run_times": {"this_property": ["Our DFT code, r²SCAN DFPT permittivity and Born charges with their ground state (8 atoms, 128 k-points, further k-points of its own for the field's response): 95 s on 4 vCPUs (Intel Xeon 6975P-C).", "Our DFT code, RPA@r²SCAN dielectric matrix at one q-point with its ground state (8 atoms, 4 k-points, 742 empty bands, 150 eV screening cutoff): 11 s on 16 vCPUs (AMD EPYC).", "Our DFT code, DD-RSH-CAM single point (8 atoms, 147 k-points): 43 s on 16 vCPUs (AMD EPYC).", "Our DFT code, DD-RSH-CAM's screened stand-in single point with band energies (8 atoms, 147 k-points, bands at 3 k-points): 1.9 min on 16 vCPUs (AMD EPYC).", "Our DFT code, r²SCAN single point (8 atoms, 50 k-points): 8 s on 4 vCPUs (AMD EPYC).", "Our DFT code, HSE06 single point with band energies (8 atoms, 147 k-points, bands at 3 k-points): 88 s on 16 vCPUs (AMD EPYC).", "Our DFT code, r²SCAN single point with band energies (8 atoms, 150 k-points, bands at 4 k-points): 13 s on 4 vCPUs (AMD EPYC).", "Our DFT code, r²SCAN DFPT Γ-point phonons, permittivity and Born charges with their ground state (8 atoms, 128 k-points, further k-points of its own for the field's response): 41 s on 16 vCPUs (AMD EPYC).", "pydefect, finite-size charge corrections, 18 runs: 2 to 3 s each on 4 vCPUs, summing to 38 s.", "Its runs, timed or not, include those on the perfect crystal, and the semilocal search for the defect's structures."]}}